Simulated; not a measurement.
{"formula": "C9H12N2O2S", "space_group": "P2_1", "property": "refractive index and optical absorption", "method": {"name": "r²SCAN+rVV10 by independent particles, moved to HSE06's gap, without excitons, local fields, phonons or spin–orbit coupling", "program": "dft", "known_error": "In our tests on three crystals of molecules or rare-gas atoms the refractive index was 6 to 9% too high, partly because their relaxed cells are denser than the measured ones."}, "notes": ["Local fields, which are strong in a molecule or a molecular ion, would lower the index most along its bonds, and can halve the birefringence, though they hardly changed a carbonate's.", "The onsets rest on HSE06's gap, which is too narrow in such crystals, and leave out excitons, which lower a real edge and so take back much of that error, or reverse it. In our two tests, that gap lay 0.3 and 0.4 eV above the measured edge of absorption.", "Coordinates of k are in the reciprocal axes of the conventional cell.", "The remaining notes are on the crystal's structure and ground state.", "In a crystal of molecules, the gap in r²SCAN+rVV10 was typically 35 to 45% narrower than by G₀W₀ in our tests."], "structure": {"cell": {"a": 5.195, "b": 9.31, "c": 9.935, "beta": 100.26}, "sites": [["C", "2a", 0.0198, 0.0066, 0.0431], ["C", "2a", 0.0526, 0.0569, 0.1764], ["C", "2a", 0.1205, 0.6591, 0.7893], ["C", "2a", 0.1813, 0.5586, 0.0572], ["C", "2a", 0.2071, 0.5, 0.2], ["C", "2a", 0.3206, 0.7111, 0.8887], ["C", "2a", 0.3516, 0.6636, 0.0241], ["C", "2a", 0.4372, 0.226, 0.8683], ["C", "2a", 0.4707, 0.1849, 0.7242], ["H", "2a", 0.0952, 0.7004, 0.6857], ["H", "2a", 0.0562, 0.5465, 0.2524], ["H", "2a", 0.1508, 0.9258, 0.0149], ["H", "2a", 0.2111, 0.017, 0.2531], ["H", "2a", 0.1763, 0.3842, 0.1963], ["H", "2a", 0.1837, 0.4915, 0.516], ["H", "2a", 0.2461, 0.1899, 0.8868], ["H", "2a", 0.2933, 0.2068, 0.6506], ["H", "2a", 0.369, 0.7465, 0.3069], ["H", "2a", 0.4525, 0.7922, 0.8619], ["H", "2a", 0.4352, 0.3433, 0.8764], ["H", "2a", 0.4275, 0.6144, 0.5658], ["O", "2a", 0.1878, 0.9777, 0.523], ["O", "2a", 0.4532, 0.3022, 0.3996], ["N", "2a", 0.3798, 0.5108, 0.5379], ["N", "2a", 0.4694, 0.5303, 0.2772], ["S", "2a", 0.4592, 0.9479, 0.5742]], "relaxed_in": "r²SCAN+rVV10", "starting_structure": "a measured one from the Crystallography Open Database"}, "values": {"refractive_index_at_long_wavelengths": 1.7, "electronic_permittivity": 2.9, "refractive_index_at_589_nm": 1.73, "refractive_index_at_589_nm_by_polarisation": {"along b": 1.69, "at 21° from a": 1.69, "at 31° from c": 1.81}, "birefringence_at_long_wavelengths": 0.107, "birefringence_at_589_nm": 0.12, "abbe_number": 33, "onset_of_direct_absorption_at_1_per_μm_eV": 5.36, "onset_above_band_gap_eV": 0.16, "onset_of_direct_absorption_at_10_per_μm_eV": 5.44, "direct_absorption_at_589_nm_per_μm": 0, "efficiency_of_an_ideal_solar_cell_0.5_μm_thick_by_direct_absorption_percent": 0.0}, "ground_state": {"method": "r²SCAN+rVV10", "program": "dft", "energy_above_hull_meV_per_atom": 195, "magnetic_order": "none"}, "notes_on_the_results": {"notes": ["Every transition is moved up by 0.83 eV, which makes the least direct gap 5.36 eV, as in HSE06. The band gap in HSE06 is 5.19 eV, and without phonons nothing is absorbed between the two.", "The transition across r²SCAN+rVV10's least direct gap, at a point near k = (0.09, 0, 0.42), is weak: its Kane energy 2|p|²/m is 0.18 eV, as a mean over polarisations. The first transition at that point whose mean Kane energy is 1 eV or more lies 0.19 eV higher. But absorption is strong just above that gap, so the transition across the least direct gap doesn't describe the edge.", "Up to 12 eV, the mean ε₂, smoothed by 0.1 eV, has peaks of 6.3 at 6.0 eV and 1.2 at 8.9 eV.", "The remaining notes are on the crystal's structure and ground state.", "Its volume ends 6% smaller than in the measured structure from which it began. The calculation leaves out thermal and zero-point expansion."]}, "run_times": {"this_property": ["HSE06 single point with band energies (52 atoms, 12 k-points, bands at 8 k-points): 52 s on 16 vCPUs (Intel Xeon).", "r²SCAN+rVV10 single point with independent-particle optics (52 atoms, 45 k-points, 196 bands, k·p interpolation between the k-points): 84 s on 16 vCPUs (Intel Xeon).", "r²SCAN+rVV10 single point with independent-particle optics (52 atoms, 45 k-points, 1 k-point for the optics, 82 empty bands): 66 s on 16 vCPUs (Intel Xeon).", "Together these used 54 vCPU-minutes."]}}